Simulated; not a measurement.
{"formula": "H3S2", "space_group": "P1", "property": "spin–orbit splittings at the band edges", "method": {"name": "r²SCAN with spin–orbit coupling", "program": "dft", "known_error": "In our tests on 11 semiconductors with no atom heavier than tellurium, r²SCAN's split-off energies were typically 5% under the measured ones (in Carrier and Wei, arXiv:cond-mat/0403409), while its gaps are usually too narrow, and its spin splittings have had only one test against measurement (Sakano et al., arXiv:1205.3005)."}, "notes": ["The bands, and so the gap, were made self-consistent with spin–orbit coupling, with no atom moved.", "Coordinates of k are in the reciprocal axes of the conventional cell.", "The remaining notes are on the crystal's structure and ground state.", "In a crystal of molecules, the gap in r²SCAN+rVV10 was typically 35 to 45% narrower than by G₀W₀ in our tests."], "caution": "The crystal's structure or ground state is in some doubt; see the notes after the results.", "values": {"r²SCAN_gap_without_the_coupling_eV": 3.74, "r²SCAN_gap_with_the_coupling_eV": 3.73, "valence_top_at": "near k = (0.1, 0.44, 0.15)", "conduction_bottom_at": "zone-boundary point k = (0.5, 0, 0)", "valence_spin_splitting_meV": 23, "conduction_spin_splitting_meV": 0, "conduction_spin_splitting_coefficient_α_eV_Å": "under 0.05"}, "structure": {"cell": {"a": 3.981, "b": 5.351, "c": 7.271, "alpha": 78.53, "beta": 77.27, "gamma": 86.82}, "sites": [["H", "1a", 0, 0, 0], ["H", "1a", -0.3393, 0.3534, 0.6202], ["H", "1a", 0.1437, 0.6819, 0.7154], ["H", "1a", 0.5378, 0.6766, 0.2071], ["H", "1a", 0.6896, 0.8373, 0.7479], ["H", "1a", 0.7204, 0.1923, 0.3938], ["S", "1a", 0.2243, 0.749, 0.2979], ["S", "1a", 0.1733, 0.0901, 0.1141], ["S", "1a", 0.4704, 0.2062, 0.5517], ["S", "1a", 0.8441, 0.6352, 0.8444]], "relaxed_in": "r²SCAN+rVV10", "starting_structure": "a calculated one from the Alexandria database"}, "ground_state": {"method": "r²SCAN+rVV10", "program": "dft", "energy_above_hull_meV_per_atom": 27, "magnetic_order": "none"}, "notes_on_the_results": {"notes": ["Without the coupling, neither edge is a threefold level that lies clear of the other bands, so no split-off energy is given.", "Spins at the valence edge: the band's two branches lie 23 meV apart, with their spins roughly along [1 −2 1]. The edge is a valley away from the k-points at which time reversal makes them meet, so it has no linear coefficient.", "Spins at the conduction edge: the band's two branches lie within 1 meV of each other. Near the zone-boundary point k = (0.5, 0, 0) they have no splitting that is linear in k, or one with a coefficient under 0.05 eV Å. The fit gives about 0.018, which is too small to be resolved here.", "The remaining notes are on the crystal's structure and ground state.", "The crystal's relaxation moved far from the starting structure."]}, "run_times": {"this_property": ["r²SCAN single point (10 atoms, 72 k-points): 6 s on 4 vCPUs (Intel Xeon).", "r²SCAN single point (10 atoms, 288 k-points): 8 s on 16 vCPUs (Intel Xeon).", "r²SCAN single point with band energies (10 atoms, 72 k-points, bands at 230 k-points): 6 s on 16 vCPUs (Intel Xeon).", "r²SCAN single point with band energies, 2 runs (10 atoms, 72 k-points): 8 s (bands at 15 k-points) and 14 s (bands at 97 k-points) on 4 vCPUs (Intel Xeon).", "r²SCAN+SOC single point with band energies (10 atoms, 72 k-points, with a search for the band edges over many further k-points): 15 s on 16 vCPUs (Intel Xeon).", "Together these used 9.6 vCPU-minutes."]}}